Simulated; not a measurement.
{"formula": "IrP3O9", "space_group": "P-1", "property": "point defect", "of": {"defect": "interstitial Ir"}, "method": {"name": "r²SCAN supercell at one k-point, searched from several starting structures in PBEsol, corrected for its size, and set against HSE06's band edges", "program": "VASP 6.6.1, with our DFT code for the band edges and the permittivity, and pydefect 0.10.1 for the correction", "known_error": "This sort of defect wasn't checked systematically, but donors' levels deeper than 0.1 eV were 0.4 eV from measured ones on average, and anion vacancies' 0.6 eV; formation energies were 0.5 eV off for Schottky and Frenkel pairs, nearly all in halides, and a like calculation of neutral oxygen vacancies was 0.8 eV off."}, "notes": ["Charges from +3 to −1 were calculated, in a supercell of 104 atoms whose images lie 11.7 Å apart. There, at one mean-value k-point, away from Γ, VASP relaxed 15 defect structures with PBEsol, and then, with r²SCAN, the best at each charge that the defect held. A relaxation stops, often at its first step in the second functional, once it is predicted to gain under 4 meV more in the first or 8 meV in the second, and that gain is counted. One that runs out of steps may have up to 50 meV left. The size correction (after Kumagai and Oba) uses a static permittivity of 4.5 to 4.6 by axis.", "The band edges are HSE06's, by our DFT code, 4.2 eV apart. Aligned by the mean electrostatic potential, HSE06's valence-band top lies 0.95 eV below r²SCAN's, and its conduction-band bottom 0.57 eV above r²SCAN's, whose gap is 2.71 eV with the supercell's settings. These values leave out spin–orbit coupling, which narrows the ground state's gap by 0.15 eV. Unless it is said below, a deep level stays put while those edges move, so its depth changes by that edge's shift.", "Each charge's spin was chosen at a k-point that splits degenerate levels, and in PBEsol unless another came close there, so a higher one may be the true one. Only its likeliest places were calculated, so a lower one may have been missed. Only the nearest neighbours are listed, so longer bonds may be left out.", "The remaining notes are on the crystal's structure and ground state.", "In our tests on compounds of Rh, Ir, Pd, Pt or Au with oxygen or a halogen, the gap in r²SCAN was typically 30 to 50% narrower than HSE06's, which may itself be too wide.", "With spin–orbit coupling a gap in r²SCAN is usually too narrow, so it needn't be nearer the real one than the gap without."], "caution": "Some of these results are doubtful; see the notes after them.", "structure": {"cell": {"a": 5.012, "b": 7.053, "c": 10.382, "alpha": 98.48, "beta": 92.13, "gamma": 92.15}, "sites": [["Ir", "1a", 0, 0, 0], ["Ir", "1g", 0, 0.5, 0.5], ["P", "2i", 0.2363, 0.3076, 0.2303], ["P", "2i", 0.4767, 0.0478, 0.8202], ["P", "2i", 0.4997, 0.3349, 0.6411], ["O", "2i", 0.0858, 0.2925, 0.3505], ["O", "2i", 0.0904, 0.2688, 0.1003], ["O", "2i", 0.1873, 0.0789, 0.8429], ["O", "2i", 0.2042, 0.3538, 0.6254], ["O", "2i", 0.3297, 0.8779, 0.0689], ["O", "2i", 0.3385, 0.6613, 0.4769], ["O", "2i", 0.3807, 0.5133, 0.2387], ["O", "2i", 0.452, 0.8608, 0.3062], ["O", "2i", 0.485, 0.1721, 0.2305]], "relaxed_in": "r²SCAN", "starting_structure": "a calculated one from the Materials Project"}, "values": {"stable_charges": null, "transition_levels": null, "formation_energy_with_fermi_level_at_valence_band_top_eV": null, "formation_energy_with_fermi_level_in_mid_gap_eV": null}, "ground_state": {"method": "r²SCAN", "program": "our DFT code", "energy_above_hull_meV_per_atom": 0, "magnetic_order": "none"}, "notes_on_the_results": {"notes": ["The defect's levels aren't settled, since at a charge of +3, 0 and −1 a run didn't finish or didn't settle.", "The study goes on without counting those runs of the defect, so none of the numbers below is settled. That leaves no calculated state at a charge of +3, though one there may be stable. It may lie far lower, so any formation energy below may be far too high, and any charge beyond those that were calculated is a guess. As the Fermi level rises through the gap, the defect's charge goes from +2 to +1, then 0. (+2/+1) lies 0.36 eV above the valence-band top and 3.87 eV below the conduction-band bottom. (+1/0) lies 0.39 eV above the valence-band top and 3.85 eV below the conduction-band bottom.", "At a charge of +2, with one unpaired electron and 80% of the atoms' spin on one Ir, it has 4 O at 2.06 to 2.21 Å. At a charge of +1, it has 3 O at 1.86 to 1.99 Å, and one P atom has moved 1.0 Å off its site. At a charge of 0, with one unpaired electron and 84% of the atoms' spin on one Ir, it has 4 O at 1.90 to 2.28 Å, and one P atom has moved 1.0 Å off its site.", "Formation energy, not settled: 4.89 eV with the Fermi level in mid-gap (4.15 eV at the valence-band top and 4.89 eV at the conduction-band bottom), under the conditions of growth that favour the defect most, with a chemical potential, counted from the element at 0 K, of 0.00 eV for Ir, in equilibrium with elemental Ir. Under the conditions that favour it least, it costs 1.35 eV more.", "At a charge of +1 the defect can capture an electron from the conduction-band bottom, which frees 3.85 eV. Its luminescence isn't settled, since its levels aren't, so these numbers are only for information. The atoms then move, by 2.0 amu^½ Å in mass-weighted distance, and give 0.39 eV to phonons, so the emission peaks at 3.46 eV. Of that relaxation, 0.18 eV is the correction for the cell's size, mostly for the ions' polarisation beyond it. The motion and its forces are only those within the cell. By the forces that set off that motion, the phonons' mean energy is 83 meV, and so the Huang–Rhys factor is 4.7. That makes the band 0.43 eV wide at half its height in the cold, and 0.44 eV at 300 K. The two states' parabolas cross 7.6 eV up, which is the classical barrier to capture without light. Any error in HSE06's gap passes into these energies.", "At a charge of +3, 0 and −1 at least one starting structure didn't settle, or rearranged the whole cell, and is left out. Where Ir has a partly filled d or f shell, its levels are less sure, since r²SCAN misplaces such a shell. At a charge of +2 a state with three unpaired electrons lay lowest in PBEsol, but had some of its charge in a band. So the one that was kept, with one unpaired electron, may be an excited state, and that charge more stable than it seems. (+1/0) lies inside r²SCAN's own valence band, and is in the gap only if it really stays put while that edge moves to HSE06's."]}, "run_times": {"this_property": ["Our DFT code, r²SCAN single point (26 atoms, 30 k-points): 19 s on 4 vCPUs (AMD EPYC).", "Our DFT code, HSE06 single point with band energies (26 atoms, 30 k-points, bands at 6 k-points): 3.2 min on 16 vCPUs (AMD EPYC).", "Our DFT code, r²SCAN single point with band energies (26 atoms, 64 k-points, bands at 4 k-points): 11 s on 16 vCPUs (AMD EPYC).", "Our DFT code, r²SCAN DFPT Γ-point phonons, permittivity and Born charges with their ground state (26 atoms, 48 k-points, further k-points of its own for the field's response): 98 s on 16 vCPUs (AMD EPYC).", "pydefect, finite-size charge corrections, 14 runs: 2 to 3 s each on 4 vCPUs, summing to 30 s.", "Its runs, timed or not, include those on the perfect crystal, and any on an element, but not those behind its hull of competing phases."]}}